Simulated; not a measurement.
{"formula": "ZrAg", "space_group": "P4/nmm", "property": "a calculation that gave no result", "of": "relaxed structure and ground state", "method": {"name": "AM05", "program": "VASP 6.6.1", "in_general": "The crystal is relaxed with density functional theory in VASP, a plane-wave PAW code, using AM05, a GGA functional, with spin. DFT starts from a learned potential's guess (PET-MAD or PET-OMat) where that lies near the starting structure, and from the starting structure too where the guess goes far. A few collinear magnetic orders are tried wherever a moment survives, and the relaxation keeps the starting symmetry unless such an order lowers it. All this is at 0 K, for perfectly ordered crystals, without zero-point energy, spin–orbit coupling, a Hubbard U or long-range dispersion forces. VASP gives the energies, forces and stresses, and our own optimiser moves the atoms and the cell, with the stress corrected for the finite cutoff."}, "notes": ["Its times may leave out other runs that it had begun."], "structure": {"relaxed_in": null, "starting_structure": "a measured one from the Crystallography Open Database", "before_relaxation": {"space_group": "P4/nmm", "origin_choice": 2, "cell": {"a": 3.468, "c": 6.603}, "sites": [["Zr", "2c", 0.25, 0.25, 0.145], ["Ag", "2c", 0.25, 0.25, 0.605]]}}, "notes_on_the_results": {"notes": ["The electrons did not reach self-consistency."]}, "run_times": {"this_calculation": ["VASP, AM05 single point, with its SCF unconverged, 2 runs (4 atoms, 64 k-points, spin-polarised, light settings): 4.7 to 6.3 min each on 16 vCPUs.", "VASP, check of an input that wasn't run, unfinished: 2 s on 16 vCPUs (AMD EPYC).", "Together these used 2.9 vCPU-hours."]}}